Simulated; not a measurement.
{"formula": "Mg2TeS", "space_group": "R3m", "property": "band gap under pressure", "method": {"name": "r²SCAN+rVV10, from cells of slightly less and more volume with the shape and atoms relaxed, at 0 K", "program": "dft", "known_error": "In our tests of r²SCAN on nine mostly stiff crystals without moments, the gap's dE/d ln V was on average 1.0 eV from the measured one and its dE/dP 7 meV per GPa, though a soft crystal's error per GPa can be many times that."}, "notes": ["The slopes leave out spin–orbit coupling, which can change them.", "The remaining notes are on the crystal's structure and ground state.", "The gap in r²SCAN+rVV10 is typically 20 to 30% too narrow, by our tests.", "With spin–orbit coupling a gap in r²SCAN+rVV10 is usually too narrow, so it needn't be nearer the real one than the gap without."], "caution": "The crystal's structure or ground state is in some doubt; see the notes after the results.", "structure": {"cell": {"a": 4.26, "c": 21.056}, "sites": [["Mg", "3a", 0, 0, 0], ["Mg", "3a", 0, 0, 0.4805], ["Te", "3a", 0, 0, 0.6124], ["S", "3a", 0, 0, 0.1159]], "relaxed_in": "r²SCAN+rVV10", "starting_structure": "a calculated one from the Materials Project"}, "values": {"gap_slope_with_pressure_meV_per_GPa": 34.1, "gap_slope_with_log_volume_eV": -1.59, "least_direct_gap_slope_with_log_volume_eV": -1.59, "hydrostatic_bulk_modulus_GPa": 46.5}, "ground_state": {"method": "r²SCAN+rVV10", "program": "dft", "energy_above_hull_meV_per_atom": 97, "band_gap_eV": 2.05, "band_gap_with_spin_orbit_eV": 1.78, "magnetic_order": "none"}, "notes_on_the_results": {"notes": ["With 2% less and more volume (steps of 0.02 in ln V), and the shape and atoms relaxed, the pressure changes by +0.97 and −0.89 GPa, which is a bulk modulus of 46.5 GPa. Each 1% of volume changes a by 0.35% and c by 0.30%.", "The r²SCAN+rVV10 gap changes by +31 meV when squeezed and by −33 meV when stretched, so dE/d ln V is −1.59 eV and dE/dP is 34.1 meV per GPa.", "The gap stays direct, so the least direct gap has nearly the same slope.", "The remaining notes are on the crystal's structure and ground state.", "Another structure of this formula, one from Alexandria in space group I-42d, lies 42 meV per atom below the crystal."]}, "run_times": {"this_property": ["r²SCAN+rVV10 relaxation in a fixed cell, 5 runs (4 atoms, 392 k-points): from 10 s (2 steps) to 16 s (4 steps) on 4 vCPUs (AMD EPYC), summing to 63 s.", "r²SCAN+rVV10 single point with band energies, 3 runs (4 atoms, 108 k-points, bands at 39 k-points): 6 to 7 s each on 4 vCPUs (AMD EPYC), summing to 20 s.", "Together these used 5.5 vCPU-minutes."]}}